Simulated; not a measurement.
{"formula": "FeCoPt2", "space_group": "P4/mmm", "property": "relaxed structure and formation energy", "method": {"name": "r²SCAN", "program": "our DFT code", "known_error": "On magnetic metals in our tests, it missed measured formation enthalpies by 0.08 eV per atom and volumes by 2% on average. Its competing phases and elements may have used one too. Put on one zero, their energies agreed within 0.13 meV per atom in nine of ten, but about one magnetic run in fifty ended in another state."}, "notes": ["A learned potential took the relaxation's first steps, and DFT finished it. No distortion of lower symmetry was looked for, except any that an order of spins or orbitals brings, so the crystal may be unstable against one.", "The values with spin–orbit coupling rest on a further run, with no atom moved and the spins started along c. All the others leave it out. In our tests on six compounds, our DFT code and VASP differed by 0.01 eV per atom on average in the coupling's effect on the formation energy.", "The hull is built from a list of measured and predicted phases of these elements, in the same method. Most of those were relaxed by a learned potential and then loosely by DFT, which in a few left the potential's cell as it was.", "In our tests the cohesive energies of 22 transition metals missed by 0.4 eV per atom on average, and a compound carries its elements' errors in proportion.", "The states at the Fermi level are averaged over about 0.1 eV.", "The formation energy is relative to ferromagnetic bcc Fe, ferromagnetic fcc Co (lower in r²SCAN than its usual form) and fcc Pt.", "r²SCAN puts the magnetic metals Cr, Fe and Co too low in energy beside many of their compounds, so one that has been made can seem unstable, most of all where that element is among its competing phases. In our tests, the formation energies of CoSb, Co₂P, Zr₂Co, HfCo₂, FeGe, FeSi and Cr₃Si lay about 0.1 to 0.2 eV per atom above measured ones, but those of Pt's alloys with Cr or Fe (CrPt₃, FePt, FePt₃ and Fe₃Pt) lay about as far below.", "r²SCAN can give a metal moments that are too large, or that the real one lacks, and can choose the wrong order."], "structure": {"cell": {"a": 3.831, "c": 3.721}, "sites": [["Fe", "1a", 0, 0, 0], ["Co", "1c", 0.5, 0.5, 0], ["Pt", "2e", 0, 0.5, 0.5]], "relaxed_in": "r²SCAN", "before_relaxation": {"source": "a calculated one from the Open Quantum Materials Database", "space_group": "P4/mmm", "cell": {"a": 3.828, "c": 3.737}, "sites": [["Fe", "1a", 0, 0, 0], ["Co", "1c", 0.5, 0.5, 0], ["Pt", "2e", 0, 0.5, 0.5]]}}, "values": {"formation_energy_eV_per_atom": -0.293, "energy_above_hull_meV_per_atom": 0, "cohesive_energy_eV_per_atom": 5.48, "band_gap_eV": 0.0, "states_at_fermi_level_per_eV_per_atom": 0.42, "unenhanced_sommerfeld_coefficient_mJ_per_K2_per_mol_of_atoms": 0.99, "density_g_per_cm3": 15.36, "volume_Å3_per_atom": 13.65, "magnetic_order": "ferromagnetic", "kind_of_order_is_decided_in_this_method": true, "net_moment_μB_per_formula_unit": 5.96, "formation_energy_with_spin_orbit_eV_per_atom": -0.28, "band_gap_with_spin_orbit_eV": 0.0, "states_at_fermi_level_with_spin_orbit_per_eV_per_atom": 0.42, "dimensions_of_bonding": 3, "is_polar": false, "nearest_neighbours_Å": {"Co–Pt": 2.67, "Fe–Pt": 2.67}, "neighbours": {"Fe": "8 Pt at 2.67 Å and 4 Co at 2.71 Å [cuboctahedron]", "Co": "8 Pt at 2.67 Å and 4 Fe at 2.71 Å [cuboctahedron]", "Pt": "4 Fe at 2.67 Å, 4 Co at 2.67 Å and 4 Pt at 2.71 Å [cuboctahedron]"}, "shortest_distances_of_other_pairs_Å": {"Fe–Fe": 3.72, "Co–Co": 3.72}, "lowest_mixture_of_other_formulas": [{"formula": "Fe2CoPt5", "space_group": "Pbam", "share_of_atoms": 0.444, "formation_energy_eV_per_atom": -0.296, "structure_is_from": "Alexandria"}, {"formula": "Fe5CoPt6", "space_group": "Immm", "share_of_atoms": 0.333, "formation_energy_eV_per_atom": -0.324, "structure_is_from": "Alexandria"}, {"formula": "Co3Pt", "space_group": "P6_3/mmc", "share_of_atoms": 0.222, "formation_energy_eV_per_atom": -0.117, "structure_is_from": "the Materials Project"}], "energy_above_that_mixture_meV_per_atom": -27}, "notes_on_the_results": {"notes": ["Only estimates put some other structures of this formula higher, so one may still be lower. They rest partly on a stored DFT result in our DFT code's r²SCAN+rVV10, shifted by a fit to the scale of our DFT code's r²SCAN, and partly on a structure that a learned potential relaxed, and DFT didn't. Of those with another symmetry than this one, the nearest is in space group R3m, and is estimated to lie about 195 meV per atom higher.", "The relaxed crystal is itself among the listed phases, one from OQMD."]}, "run_times": {"relaxation_and_ground_state": ["The learned potential PET-OMat, first guess at the structure, which DFT may not use (4 atoms): 11 s on 4 vCPUs (AMD EPYC).", "Our DFT code, r²SCAN single point, 14 runs: from 6 s (4 atoms, 150 k-points, spin-polarised) to 45 s (8 atoms, 432 k-points, spin-polarised, light settings) on 4 vCPUs (AMD EPYC), summing to 4.9 min.", "Our DFT code, r²SCAN single point, 2 runs (spin-polarised): 18 s (8 atoms, 1,960 k-points) and 26 s (16 atoms, 392 k-points) on 16 vCPUs (AMD EPYC).", "Our DFT code, r²SCAN relaxation (4 atoms, 686 k-points, spin-polarised, 6 steps): 16 s on 4 vCPUs (AMD EPYC).", "Our DFT code, r²SCAN relaxation, 6 runs (spin-polarised): from 14 s (8 atoms, 384 k-points, 6 steps) to 31 s (16 atoms, 196 k-points, 5 steps) on 16 vCPUs (AMD EPYC), summing to 1.9 min.", "Our DFT code, r²SCAN single point, 2 runs (4 atoms, 800 k-points, spin-polarised, light settings): 17 to 26 s each on 4 vCPUs (AMD EPYC).", "Our DFT code, r²SCAN single point with band energies (4 atoms, 3,920 k-points, bands at 322 k-points, spin-polarised): 15 s on 16 vCPUs (AMD EPYC).", "Our DFT code, r²SCAN single point with density of states (4 atoms, 2,662 k-points, spin-polarised): 37 s on 4 vCPUs (AMD EPYC).", "Our DFT code, r²SCAN+SOC single point with density of states (4 atoms, 2,662 k-points): 97 s on 16 vCPUs (AMD EPYC).", "Together these used 1.7 vCPU-hours."]}}